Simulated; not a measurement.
{"formula": "NaSrP", "space_group": "P-62m", "property": "orbital make-up of the electronic states", "method": {"name": "r²SCAN+rVV10, with Löwdin's projections of the states", "program": "our DFT code", "known_error": "In our tests on 61 crystals, our DFT code and VASP agreed within 0.05 eV on a centre and 1 point on a share nine times in ten, but another choice of orbitals often changes a share by 10 to 60% of itself, and typically moves a centre by 0.1 eV, or by 0.3 for an early metal's d and 0.7 for a metal's p."}, "notes": ["Our DFT code projects the states on free atoms' orbitals, made orthogonal by Löwdin's method, and our own script averages over energy, so counts and shares are approximate.", "A shell's centre is the mean energy of the middle 80% of its filled states, over all its element's atoms, and its marks are the means around their 10% and 90% points. Its count includes its share of the bonds, so a formally empty shell has one too.", "Energies are from the valence-band top, and states are counted down to −17 eV. A shell may have gaps between its marks, so its centre is a mean and needn't be a level. Weight in a distant band can pull a mark far out, and the centre too.", "The shares of the highest filled and the lowest empty state are means over any states that are degenerate with them. Those within 0.3 eV can differ, since a flatter band nearby can outweigh that state.", "The rest of the states lies in shells that aren't named, such as most elements' outer s, or in no orbital, as between the atoms. Most metals' empty p shells aren't projected on, so their neighbours' counts and shares take in part of that weight.", "The empty d shell of Sr is projected on for the shares, and not for the counts.", "The d shell of Sr is wide enough to take in part of the neighbours' states, so its weight in the filled states can be too high.", "The remaining notes are on the crystal's structure and ground state.", "The gap in r²SCAN+rVV10 is typically 20 to 30% too narrow, by our tests."], "values": {"filled_shells": {"P 3p": {"electrons_per_atom": 4.9, "centre_eV": -1.07, "lower_mark_eV": -2.1, "upper_mark_eV": -0.4}}, "shares_within_0.3_eV_of_the_valence_band_top_percent": {"P 3p": 85, "Sr 4d": 12, "the rest": 3}, "shares_within_0.3_eV_of_the_conduction_band_bottom_percent": {"Sr 4d": 82, "P 3p": 3, "the rest": 15}, "shares_of_the_highest_filled_state_percent": {"P 3p": 89, "Sr 4d": 8, "the rest": 2}, "shares_of_the_lowest_empty_state_percent": {"Sr 4d": 70, "the rest": 30}}, "structure": {"cell": {"a": 7.631, "c": 4.47}, "sites": [["Na", "3f", 0.2417, 0, 0], ["Sr", "3g", 0.5848, 0, 0.5], ["P", "1b", 0, 0, 0.5], ["P", "2c", "1/3", "2/3", 0]], "relaxed_in": "r²SCAN+rVV10", "starting_structure": "a calculated one from the Materials Project"}, "ground_state": {"method": "r²SCAN+rVV10", "program": "our DFT code", "energy_above_hull_meV_per_atom": 0, "magnetic_order": "none"}, "run_times": {"this_property": ["Our DFT code, r²SCAN+rVV10 single point with density of states, 2 runs (9 atoms, 96 k-points, 1,053-point k-mesh for the density of states): 14 to 19 s each on 16 vCPUs (AMD EPYC).", "Of these, the runs added for the analysis of the shells (methods run: r²SCAN+rVV10) used 5.1 vCPU-minutes.", "Of these, the runs added for the analysis of the band edges (methods run: r²SCAN+rVV10) used 3.7 vCPU-minutes.", "A calculation may also rest on runs that weren't added for it."]}}